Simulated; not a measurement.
{"material": "amorphous In₀.₆Sr₀.₄O₁.₃ on 4H-SiC", "family": "amorphous insulators on GaN and silicon carbide", "design": {"channel": "4H-SiC", "host": "In", "guest": "Sr", "share": 0.4, "nitrogen": 0}, "what": "one periodic stack of amorphous In₀.₆Sr₀.₄O₁.₃ and 4H-SiC(0001), with two interfaces", "formula": "In26Sr17C120H24O68Si120", "method": "Quenched from the melt with the learned potential PET-MAD, and partly relaxed in r²SCAN with the channel's inner planes held. The barriers use this stack's line-up, HSE06 edges for the channel, and dielectric-dependent PBE0 edges for the vibrating glass. The channel is two mirrored halves, whose backs are capped with hydrogen and face each other across a gap.", "check_against_measurements": {"summary": "Barriers for holes were compared with 18 photoemission values from three groups, mostly of simple oxides on GaN. A change of insulator within one group's values was 0.63 eV off, against 1.03 eV for predicting no change, but among the metal oxides alone it was hardly better than predicting no change. Barriers for electrons failed the same check (1.6 eV off, no better than no change), and oxynitrides, the interface's own dipole and the other properties are unchecked.", "properties": {"barrier for holes": {"bar": "missed, with an error in a change of 0.63 eV, where 0.5 was allowed and predicting no change gives 1.03", "least_change_taken_as_resolved": "0.65 eV"}}, "failed": {"barrier for electrons": "an error in a change of 1.63 eV, against a bar of 0.50 and 1.60 for predicting no change"}}, "known_limit": "Against 12 measured cases on GaN and SiC, ten of this method's conduction edges were within about 0.8 eV, as often high as low. MgO's was about 3 eV too low, and that of an oxide of Al and Ti 1.5 eV too high. So a change in the barrier for electrons between insulators was no better than predicting none.", "caveats": ["By our own rule, a cell is partly crystallised if its cations' strongest Bragg peak is over half a perfect crystal's. Glassy ones have 0.15 to 0.4 of it, and some lie between.", "The hybrid's gaps of these glasses can miss those of real films by about 2 eV either way. Silica's is 9.9 eV against a measured 8.9 (Afanas'ev and Stesmans, 2000), and MgO's barriers on GaN are 2.3 eV for holes and 0.1 for electrons, against a measured 1.2 and 2.8 (Supardan and colleagues, 2019)."], "quench_ps": 13.8, "partly_crystallised": false, "strongest_bragg_peak_of_the_cations": 0.354, "barriers_ev": {"electrons": null, "holes": null}, "r2scan_gap_at_one_k_point_ev": 0.074, "largest_force_left_ev_angstrom": 0.026, "structure_from_learned_potential": {"lattice_angstrom": [[9.228, 5.328, 0.0], [-9.228, 5.328, 0.0], [0.0, 0.0, 47.381]], "sites_fractional": [["Si", 0.0011, 0.5023, 0.5789], ["Si", 0.1688, 0.8363, 0.5782], ["Si", 0.9999, 0.0029, 0.5776], ["Si", 0.1653, 0.3351, 0.5778], ["Si", 0.3372, 0.6666, 0.5793], ["Si", 0.3277, 0.1676, 0.5791], ["Si", 0.5029, 0.4989, 0.5777], ["Si", 0.6674, 0.8311, 0.5791], ["Si", 0.498, 0.0007, 0.5798], ["Si", 0.6657, 0.3332, 0.5791], ["Si", 0.8353, 0.6678, 0.5785], ["Si", 0.8323, 0.1683, 0.5802], ["C", 0.1697, 0.6679, 0.5657], ["C", 0.3333, 0.0023, 0.5652], ["C", 0.1641, 0.1687, 0.5643], ["C", 0.3354, 0.5003, 0.5652], ["C", 0.5011, 0.834, 0.5659], ["C", 0.4996, 0.332, 0.5651], ["C", 0.6685, 0.6662, 0.5649], ["C", 0.8316, 0.0013, 0.5657], ["C", 0.6664, 0.1669, 0.5658], ["C", 0.8335, 0.5008, 0.5655], ["C", 0.0004, 0.8346, 0.565], ["C", 0.998, 0.3342, 0.5653], ["Si", 0.1674, 0.6669, 0.5257], ["Si", 0.3336, 0.0006, 0.5257], ["Si", 0.1663, 0.167, 0.5251], ["Si", 0.3337, 0.5001, 0.5254], ["Si", 0.5001, 0.8336, 0.5259], ["Si", 0.4999, 0.3327, 0.5255], ["Si", 0.667, 0.6666, 0.5253], ["Si", 0.8327, 0.0006, 0.5257], ["Si", 0.6666, 0.1666, 0.5259], ["Si", 0.8332, 0.4999, 0.5256], ["Si", 0.0, 0.8335, 0.5253], ["Si", 0.9991, 0.3331, 0.5256], ["C", 0.1667, 0.5, 0.5121], ["C", 0.3333, 0.8333, 0.5121], ["C", 0.1667, 1.0, 0.5121], ["C", 0.3333, 0.3333, 0.5121], ["C", 0.5, 0.6667, 0.5121], ["C", 0.5, 0.1667, 0.5121], ["C", 0.6667, 0.5, 0.5121], ["C", 0.8333, 0.8333, 0.5121], ["C", 0.6667, 1.0, 0.5121], ["C", 0.8333, 0.3333, 0.5121], ["C", 0.0, 0.6667, 0.5121], ["C", 0.0, 0.1667, 0.5121], ["Si", 0.1667, 0.5, 0.4721], ["Si", 0.3333, 0.8333, 0.4721], ["Si", 0.1667, 1.0, 0.4721], ["Si", 0.3333, 0.3333, 0.4721], ["Si", 0.5, 0.6667, 0.4721], ["Si", 0.5, 0.1667, 0.4721], ["Si", 0.6667, 0.5, 0.4721], ["Si", 0.8333, 0.8333, 0.4721], ["Si", 0.6667, 1.0, 0.4721], ["Si", 0.8333, 0.3333, 0.4721], ["Si", 0.0, 0.6667, 0.4721], ["Si", 0.0, 0.1667, 0.4721], ["C", 0.1667, 0.6667, 0.4588], ["C", 0.3333, 0.0, 0.4588], ["C", 0.1667, 0.1667, 0.4588], ["C", 0.3333, 0.5, 0.4588], ["C", 0.5, 0.8333, 0.4588], ["C", 0.5, 0.3333, 0.4588], ["C", 0.6667, 0.6667, 0.4588], ["C", 0.8333, 0.0, 0.4588], ["C", 0.6667, 0.1667, 0.4588], ["C", 0.8333, 0.5, 0.4588], ["C", 0.0, 0.8333, 0.4588], ["C", 0.0, 0.3333, 0.4588], ["Si", 0.1667, 0.6667, 0.4189], ["Si", 0.3333, 0.0, 0.4189], ["Si", 0.1667, 0.1667, 0.4189], ["Si", 0.3333, 0.5, 0.4189], ["Si", 0.5, 0.8333, 0.4189], ["Si", 0.5, 0.3333, 0.4189], ["Si", 0.6667, 0.6667, 0.4189], ["Si", 0.8333, 0.0, 0.4189], ["Si", 0.6667, 0.1667, 0.4189], ["Si", 0.8333, 0.5, 0.4189], ["Si", 0.0, 0.8333, 0.4189], ["Si", 0.0, 0.3333, 0.4189], ["C", 1.0, 0.5, 0.4058], ["C", 0.1667, 0.8333, 0.4058], ["C", 0.0, 0.0, 0.4058], ["C", 0.1667, 0.3333, 0.4058], ["C", 0.3333, 0.6667, 0.4058], ["C", 0.3333, 0.1667, 0.4058], ["C", 0.5, 0.5, 0.4058], ["C", 0.6667, 0.8333, 0.4058], ["C", 0.5, 1.0, 0.4058], ["C", 0.6667, 0.3333, 0.4058], ["C", 0.8333, 0.6667, 0.4058], ["C", 0.8333, 0.1667, 0.4058], ["Si", 1.0, 0.5, 0.3658], ["Si", 0.1667, 0.8333, 0.3658], ["Si", 0.0, 0.0, 0.3658], ["Si", 0.1667, 0.3333, 0.3658], ["Si", 0.3333, 0.6667, 0.3658], ["Si", 0.3333, 0.1667, 0.3658], ["Si", 0.5, 0.5, 0.3658], ["Si", 0.6667, 0.8333, 0.3658], ["Si", 0.5, 1.0, 0.3658], ["Si", 0.6667, 0.3333, 0.3658], ["Si", 0.8333, 0.6667, 0.3658], ["Si", 0.8333, 0.1667, 0.3658], ["C", 0.1667, 0.6667, 0.3525], ["C", 0.3333, 0.0, 0.3525], ["C", 0.1667, 0.1667, 0.3525], ["C", 0.3333, 0.5, 0.3525], ["C", 0.5, 0.8333, 0.3525], ["C", 0.5, 0.3333, 0.3525], ["C", 0.6667, 0.6667, 0.3525], ["C", 0.8333, 0.0, 0.3525], ["C", 0.6667, 0.1667, 0.3525], ["C", 0.8333, 0.5, 0.3525], ["C", 0.0, 0.8333, 0.3525], ["C", 0.0, 0.3333, 0.3525], ["H", 0.1667, 0.6667, 0.3299], ["H", 0.3333, 0.0, 0.3299], ["H", 0.1667, 0.1667, 0.3299], ["H", 0.3333, 0.5, 0.3299], ["H", 0.5, 0.8333, 0.3299], ["H", 0.5, 0.3333, 0.3299], ["H", 0.6667, 0.6667, 0.3299], ["H", 0.8333, 0.0, 0.3299], ["H", 0.6667, 0.1667, 0.3299], ["H", 0.8333, 0.5, 0.3299], ["H", 0.0, 0.8333, 0.3299], ["H", 0.0, 0.3333, 0.3299], ["Si", 0.0003, 0.5, 0.0002], ["Si", 0.1607, 0.8285, 0.9991], ["Si", 0.9995, 0.9992, 0.9989], ["Si", 0.1696, 0.3381, 0.9997], ["Si", 0.3334, 0.6679, 0.001], ["Si", 0.3311, 0.1623, 0.9974], ["Si", 0.5008, 0.4999, 0.0007], ["Si", 0.6656, 0.8335, 0.001], ["Si", 0.5028, 0.0003, 0.9998], ["Si", 0.6703, 0.3317, 0.9985], ["Si", 0.8307, 0.6691, 0.9985], ["Si", 0.841, 0.1697, 0.0012], ["C", 0.1666, 0.6661, 0.0137], ["C", 0.3323, 0.9975, 0.0122], ["C", 0.167, 0.1674, 0.012], ["C", 0.3354, 0.5018, 0.0138], ["C", 0.4998, 0.8336, 0.0138], ["C", 0.5005, 0.3307, 0.0119], ["C", 0.6661, 0.667, 0.0137], ["C", 0.8339, 0.999, 0.0135], ["C", 0.6699, 0.1671, 0.0133], ["C", 0.8328, 0.5018, 0.0122], ["C", 0.9975, 0.8329, 0.0131], ["C", 0.0039, 0.3364, 0.0143], ["Si", 0.1666, 0.6667, 0.0531], ["Si", 0.3329, 0.9997, 0.0523], ["Si", 0.1668, 0.1666, 0.0523], ["Si", 0.3335, 0.5001, 0.0532], ["Si", 0.4998, 0.8334, 0.0533], ["Si", 0.5, 0.3323, 0.0523], ["Si", 0.667, 0.6667, 0.0531], ["Si", 0.8337, 0.9996, 0.0531], ["Si", 0.6671, 0.167, 0.0529], ["Si", 0.833, 0.5005, 0.0524], ["Si", 0.9994, 0.8332, 0.0526], ["Si", 0.0009, 0.3341, 0.0534], ["C", 0.1667, 0.5, 0.0663], ["C", 0.3333, 0.8333, 0.0663], ["C", 0.1667, 1.0, 0.0663], ["C", 0.3333, 0.3333, 0.0663], ["C", 0.5, 0.6667, 0.0663], ["C", 0.5, 0.1667, 0.0663], ["C", 0.6667, 0.5, 0.0663], ["C", 0.8333, 0.8333, 0.0663], ["C", 0.6667, 1.0, 0.0663], ["C", 0.8333, 0.3333, 0.0663], ["C", 0.0, 0.6667, 0.0663], ["C", 0.0, 0.1667, 0.0663], ["Si", 0.1667, 0.5, 0.1063], ["Si", 0.3333, 0.8333, 0.1063], ["Si", 0.1667, 1.0, 0.1063], ["Si", 0.3333, 0.3333, 0.1063], ["Si", 0.5, 0.6667, 0.1063], ["Si", 0.5, 0.1667, 0.1063], ["Si", 0.6667, 0.5, 0.1063], ["Si", 0.8333, 0.8333, 0.1063], ["Si", 0.6667, 1.0, 0.1063], ["Si", 0.8333, 0.3333, 0.1063], ["Si", 0.0, 0.6667, 0.1063], ["Si", 0.0, 0.1667, 0.1063], ["C", 0.1667, 0.6667, 0.1196], ["C", 0.3333, 0.0, 0.1196], ["C", 0.1667, 0.1667, 0.1196], ["C", 0.3333, 0.5, 0.1196], ["C", 0.5, 0.8333, 0.1196], ["C", 0.5, 0.3333, 0.1196], ["C", 0.6667, 0.6667, 0.1196], ["C", 0.8333, 0.0, 0.1196], ["C", 0.6667, 0.1667, 0.1196], ["C", 0.8333, 0.5, 0.1196], ["C", 0.0, 0.8333, 0.1196], ["C", 0.0, 0.3333, 0.1196], ["Si", 0.1667, 0.6667, 0.1594], ["Si", 0.3333, 0.0, 0.1594], ["Si", 0.1667, 0.1667, 0.1594], ["Si", 0.3333, 0.5, 0.1594], ["Si", 0.5, 0.8333, 0.1594], ["Si", 0.5, 0.3333, 0.1594], ["Si", 0.6667, 0.6667, 0.1594], ["Si", 0.8333, 0.0, 0.1594], ["Si", 0.6667, 0.1667, 0.1594], ["Si", 0.8333, 0.5, 0.1594], ["Si", 0.0, 0.8333, 0.1594], ["Si", 0.0, 0.3333, 0.1594], ["C", 1.0, 0.5, 0.1726], ["C", 0.1667, 0.8333, 0.1726], ["C", 0.0, 0.0, 0.1726], ["C", 0.1667, 0.3333, 0.1726], ["C", 0.3333, 0.6667, 0.1726], ["C", 0.3333, 0.1667, 0.1726], ["C", 0.5, 0.5, 0.1726], ["C", 0.6667, 0.8333, 0.1726], ["C", 0.5, 1.0, 0.1726], ["C", 0.6667, 0.3333, 0.1726], ["C", 0.8333, 0.6667, 0.1726], ["C", 0.8333, 0.1667, 0.1726], ["Si", 1.0, 0.5, 0.2126], ["Si", 0.1667, 0.8333, 0.2126], ["Si", 0.0, 0.0, 0.2126], ["Si", 0.1667, 0.3333, 0.2126], ["Si", 0.3333, 0.6667, 0.2126], ["Si", 0.3333, 0.1667, 0.2126], ["Si", 0.5, 0.5, 0.2126], ["Si", 0.6667, 0.8333, 0.2126], ["Si", 0.5, 1.0, 0.2126], ["Si", 0.6667, 0.3333, 0.2126], ["Si", 0.8333, 0.6667, 0.2126], ["Si", 0.8333, 0.1667, 0.2126], ["C", 0.1667, 0.6667, 0.2259], ["C", 0.3333, 0.0, 0.2259], ["C", 0.1667, 0.1667, 0.2259], ["C", 0.3333, 0.5, 0.2259], ["C", 0.5, 0.8333, 0.2259], ["C", 0.5, 0.3333, 0.2259], ["C", 0.6667, 0.6667, 0.2259], ["C", 0.8333, 0.0, 0.2259], ["C", 0.6667, 0.1667, 0.2259], ["C", 0.8333, 0.5, 0.2259], ["C", 0.0, 0.8333, 0.2259], ["C", 0.0, 0.3333, 0.2259], ["H", 0.1667, 0.6667, 0.2485], ["H", 0.3333, 0.0, 0.2485], ["H", 0.1667, 0.1667, 0.2485], ["H", 0.3333, 0.5, 0.2485], ["H", 0.5, 0.8333, 0.2485], ["H", 0.5, 0.3333, 0.2485], ["H", 0.6667, 0.6667, 0.2485], ["H", 0.8333, 0.0, 0.2485], ["H", 0.6667, 0.1667, 0.2485], ["H", 0.8333, 0.5, 0.2485], ["H", 0.0, 0.8333, 0.2485], ["H", 0.0, 0.3333, 0.2485], ["O", 0.6357, 0.7335, 0.9086], ["In", 0.9716, 0.3924, 0.8652], ["O", 0.6505, 0.4452, 0.789], ["O", 0.1405, 0.8105, 0.9656], ["Sr", 0.6024, 0.9287, 0.6481], ["O", 0.777, 0.3684, 0.7254], ["O", 0.6772, 0.3222, 0.9639], ["O", 0.4854, 0.6277, 0.668], ["O", 0.6791, 0.5019, 0.669], ["O", 0.9393, 0.8263, 0.9027], ["O", 0.1182, 0.4188, 0.7337], ["In", 0.7302, 0.0561, 0.7647], ["O", 0.2139, 0.6996, 0.914], ["O", 0.2526, 0.1111, 0.7767], ["Sr", 0.3194, 0.9463, 0.934], ["In", 0.2317, 0.7402, 0.7673], ["O", 0.0803, 0.9014, 0.8344], ["O", 0.4102, 0.1762, 0.7041], ["O", 0.5113, 0.5002, 0.6127], ["In", 0.8334, 0.3525, 0.6388], ["O", 0.9397, 0.1122, 0.7813], ["O", 0.3267, 0.153, 0.9632], ["O", 0.7292, 0.8835, 0.7393], ["In", 0.7007, 0.1506, 0.9424], ["O", 0.9873, 0.4655, 0.6717], ["O", 0.313, 0.1729, 0.6124], ["In", 0.3386, 0.4784, 0.6364], ["In", 0.8454, 0.0976, 0.824], ["Sr", 0.502, 0.3336, 0.9347], ["O", 0.1778, 0.356, 0.9654], ["Sr", 0.3461, 0.636, 0.7166], ["O", 0.5515, 0.1387, 0.9128], ["In", 0.8388, 0.4876, 0.764], ["In", 0.8239, 0.8508, 0.9385], ["O", 0.3707, 0.6587, 0.771], ["In", 0.6694, 0.9263, 0.8856], ["O", 0.7058, 0.1844, 0.6688], ["O", 0.8603, 0.5247, 0.8458], ["Sr", 0.896, 0.6219, 0.6996], ["In", 0.5555, 0.1878, 0.8722], ["O", 0.3344, 0.6699, 0.9659], ["Sr", 0.6097, 0.6413, 0.7634], ["O", 0.4164, 0.9231, 0.6836], ["In", 0.1583, 0.5099, 0.9392], ["Sr", 0.0881, 0.3774, 0.7862], ["O", 0.0716, 0.9748, 0.72], ["In", 0.3384, 0.3758, 0.874], ["O", 0.4486, 0.4576, 0.7309], ["O", 0.8401, 0.6742, 0.6137], ["O", 0.9998, 0.4996, 0.966], ["In", 0.672, 0.6578, 0.641], ["O", 0.4747, 0.8782, 0.8693], ["O", 0.9988, 0.0065, 0.612], ["O", 0.8359, 0.1749, 0.6152], ["Sr", 0.9678, 0.6399, 0.9308], ["In", 0.8664, 0.9327, 0.7054], ["In", 0.2859, 0.0438, 0.8143], ["O", 0.7954, 0.0393, 0.9181], ["O", 0.4841, 0.1839, 0.8316], ["In", 0.0619, 0.6902, 0.8283], ["O", 0.4936, 0.0004, 0.6138], ["O", 0.8644, 0.1793, 0.9673], ["O", 0.091, 0.8141, 0.6711], ["Sr", 0.4647, 0.167, 0.6441], ["O", 0.2707, 0.8436, 0.8066], ["O", 0.8444, 0.6729, 0.7484], ["In", 0.2394, 0.9385, 0.7026], ["O", 0.8105, 0.288, 0.7868], ["Sr", 0.1911, 0.2391, 0.7208], ["O", 0.9499, 0.1518, 0.6974], ["In", 0.7103, 0.3399, 0.8192], ["O", 0.6575, 0.8289, 0.9662], ["O", 0.3445, 0.6589, 0.614], ["O", 0.1929, 0.167, 0.8868], ["Sr", 0.7002, 0.6298, 0.8672], ["In", 0.5806, 0.1192, 0.7043], ["Sr", 0.1859, 0.6825, 0.6459], ["O", 0.8348, 0.851, 0.6648], ["O", 0.8171, 0.9321, 0.855], ["In", 0.0226, 0.979, 0.8704], ["O", 0.1605, 0.5931, 0.8501], ["In", 0.3203, 0.6623, 0.8818], ["O", 0.5024, 0.5031, 0.9662], ["Sr", 0.0222, 0.1731, 0.6468], ["O", 0.8199, 0.6764, 0.9638], ["O", 0.4357, 0.5771, 0.8549], ["Sr", 0.4884, 0.249, 0.7559], ["Sr", 0.4417, 0.7632, 0.8203], ["O", 0.3241, 0.4986, 0.9113], ["O", 0.6577, 0.9524, 0.8036], ["O", 0.1643, 0.8361, 0.6125], ["In", 0.4897, 0.655, 0.942], ["O", 0.1626, 0.3431, 0.6122], ["O", 0.5146, 0.0007, 0.9655], ["Sr", 0.996, 0.9231, 0.7687], ["O", 0.9884, 0.3847, 0.9083], ["O", 0.2786, 0.3301, 0.6709], ["In", 0.4885, 0.431, 0.6896], ["O", 0.0351, 0.5901, 0.7879], ["Sr", 0.0529, 0.1872, 0.9301], ["In", 0.0071, 0.8534, 0.6358], ["O", 0.6703, 0.8187, 0.6132], ["O", 0.1867, 0.7514, 0.7266], ["O", 0.6654, 0.334, 0.6137], ["O", 0.7512, 0.2206, 0.8529], ["O", 0.0342, 0.2761, 0.8381], ["O", 0.5578, 0.0614, 0.746], ["In", 0.9385, 0.3351, 0.7072], ["O", 0.993, 0.9977, 0.9643], ["O", 0.5358, 0.3769, 0.8815], ["O", 0.0012, 0.5072, 0.6133]]}, "structure_after_r2scan": {"lattice_angstrom": [[9.228, 5.328, 0.0], [-9.228, 5.328, 0.0], [0.0, 0.0, 47.381]], "sites_fractional": [["Si", 0.0019, 0.5027, 0.5784], ["Si", 0.1687, 0.8357, 0.5778], ["Si", 0.9991, 0.0019, 0.5774], ["Si", 0.1647, 0.3343, 0.5775], ["Si", 0.3365, 0.6663, 0.5789], ["Si", 0.3271, 0.1665, 0.579], ["Si", 0.5013, 0.4976, 0.5776], ["Si", 0.6665, 0.8305, 0.5791], ["Si", 0.4983, 0.0009, 0.5796], ["Si", 0.6661, 0.3329, 0.5786], ["Si", 0.834, 0.6664, 0.5783], ["Si", 0.8323, 0.1676, 0.5798], ["C", 0.1695, 0.6679, 0.5655], ["C", 0.3332, 0.0018, 0.5652], ["C", 0.1636, 0.1677, 0.5644], ["C", 0.3346, 0.4995, 0.5651], ["C", 0.5009, 0.834, 0.566], ["C", 0.499, 0.3312, 0.5653], ["C", 0.6672, 0.6653, 0.5652], ["C", 0.831, 0.0002, 0.5658], ["C", 0.6664, 0.1665, 0.5658], ["C", 0.8335, 0.5003, 0.5654], ["C", 0.9996, 0.8336, 0.5652], ["C", 0.9978, 0.3337, 0.5653], ["Si", 0.1676, 0.667, 0.5255], ["Si", 0.3337, 0.0006, 0.5256], ["Si", 0.1662, 0.1669, 0.5251], ["Si", 0.3337, 0.5, 0.5253], ["Si", 0.5002, 0.8337, 0.5258], ["Si", 0.4998, 0.3326, 0.5255], ["Si", 0.6669, 0.6665, 0.5253], ["Si", 0.8326, 0.0005, 0.5256], ["Si", 0.6667, 0.1665, 0.5258], ["Si", 0.8333, 0.5, 0.5255], ["Si", 0.9999, 0.8334, 0.5253], ["Si", 0.9991, 0.333, 0.5255], ["C", 0.1667, 0.5, 0.5121], ["C", 0.3333, 0.8333, 0.5121], ["C", 0.1667, 1.0, 0.5121], ["C", 0.3333, 0.3333, 0.5121], ["C", 0.5, 0.6667, 0.5121], ["C", 0.5, 0.1667, 0.5121], ["C", 0.6667, 0.5, 0.5121], ["C", 0.8333, 0.8333, 0.5121], ["C", 0.6667, 1.0, 0.5121], ["C", 0.8333, 0.3333, 0.5121], ["C", 0.0, 0.6667, 0.5121], ["C", 0.0, 0.1667, 0.5121], ["Si", 0.1667, 0.5, 0.4721], ["Si", 0.3333, 0.8333, 0.4721], ["Si", 0.1667, 1.0, 0.4721], ["Si", 0.3333, 0.3333, 0.4721], ["Si", 0.5, 0.6667, 0.4721], ["Si", 0.5, 0.1667, 0.4721], ["Si", 0.6667, 0.5, 0.4721], ["Si", 0.8333, 0.8333, 0.4721], ["Si", 0.6667, 1.0, 0.4721], ["Si", 0.8333, 0.3333, 0.4721], ["Si", 0.0, 0.6667, 0.4721], ["Si", 0.0, 0.1667, 0.4721], ["C", 0.1667, 0.6667, 0.4588], ["C", 0.3333, 0.0, 0.4588], ["C", 0.1667, 0.1667, 0.4588], ["C", 0.3333, 0.5, 0.4588], ["C", 0.5, 0.8333, 0.4588], ["C", 0.5, 0.3333, 0.4588], ["C", 0.6667, 0.6667, 0.4588], ["C", 0.8333, 0.0, 0.4588], ["C", 0.6667, 0.1667, 0.4588], ["C", 0.8333, 0.5, 0.4588], ["C", 0.0, 0.8333, 0.4588], ["C", 0.0, 0.3333, 0.4588], ["Si", 0.1667, 0.6667, 0.4189], ["Si", 0.3333, 0.0, 0.4189], ["Si", 0.1667, 0.1667, 0.4189], ["Si", 0.3333, 0.5, 0.4189], ["Si", 0.5, 0.8333, 0.4189], ["Si", 0.5, 0.3333, 0.4189], ["Si", 0.6667, 0.6667, 0.4189], ["Si", 0.8333, 0.0, 0.4189], ["Si", 0.6667, 0.1667, 0.4189], ["Si", 0.8333, 0.5, 0.4189], ["Si", 0.0, 0.8333, 0.4189], ["Si", 0.0, 0.3333, 0.4189], ["C", 1.0, 0.5, 0.4058], ["C", 0.1667, 0.8333, 0.4058], ["C", 0.0, 0.0, 0.4058], ["C", 0.1667, 0.3333, 0.4058], ["C", 0.3333, 0.6667, 0.4058], ["C", 0.3333, 0.1667, 0.4058], ["C", 0.5, 0.5, 0.4058], ["C", 0.6667, 0.8333, 0.4058], ["C", 0.5, 1.0, 0.4058], ["C", 0.6667, 0.3333, 0.4058], ["C", 0.8333, 0.6667, 0.4058], ["C", 0.8333, 0.1667, 0.4058], ["Si", 1.0, 0.5, 0.3658], ["Si", 0.1667, 0.8333, 0.3658], ["Si", 0.0, 0.0, 0.3658], ["Si", 0.1667, 0.3333, 0.3658], ["Si", 0.3333, 0.6667, 0.3658], ["Si", 0.3333, 0.1667, 0.3658], ["Si", 0.5, 0.5, 0.3658], ["Si", 0.6667, 0.8333, 0.3658], ["Si", 0.5, 1.0, 0.3658], ["Si", 0.6667, 0.3333, 0.3658], ["Si", 0.8333, 0.6667, 0.3658], ["Si", 0.8333, 0.1667, 0.3658], ["C", 0.1667, 0.6667, 0.3525], ["C", 0.3333, 0.0, 0.3525], ["C", 0.1667, 0.1667, 0.3525], ["C", 0.3333, 0.5, 0.3525], ["C", 0.5, 0.8333, 0.3525], ["C", 0.5, 0.3333, 0.3525], ["C", 0.6667, 0.6667, 0.3525], ["C", 0.8333, 0.0, 0.3525], ["C", 0.6667, 0.1667, 0.3525], ["C", 0.8333, 0.5, 0.3525], ["C", 0.0, 0.8333, 0.3525], ["C", 0.0, 0.3333, 0.3525], ["H", 0.1667, 0.6667, 0.3299], ["H", 0.3333, 0.0, 0.3299], ["H", 0.1667, 0.1667, 0.3299], ["H", 0.3333, 0.5, 0.3299], ["H", 0.5, 0.8333, 0.3299], ["H", 0.5, 0.3333, 0.3299], ["H", 0.6667, 0.6667, 0.3299], ["H", 0.8333, 0.0, 0.3299], ["H", 0.6667, 0.1667, 0.3299], ["H", 0.8333, 0.5, 0.3299], ["H", 0.0, 0.8333, 0.3299], ["H", 0.0, 0.3333, 0.3299], ["Si", 0.9992, 0.4992, 0.0003], ["Si", 0.1599, 0.8276, 0.9992], ["Si", 0.9993, 0.9987, 0.9991], ["Si", 0.1689, 0.3377, 0.9998], ["Si", 0.3324, 0.6673, 0.0012], ["Si", 0.3303, 0.1619, 0.9975], ["Si", 0.5002, 0.4994, 0.0008], ["Si", 0.6647, 0.833, 0.0012], ["Si", 0.5019, 0.9994, 0.9999], ["Si", 0.6703, 0.3313, 0.9987], ["Si", 0.83, 0.6684, 0.9988], ["Si", 0.8408, 0.1688, 0.0012], ["C", 0.1655, 0.6652, 0.0136], ["C", 0.3315, 0.9968, 0.012], ["C", 0.1664, 0.1671, 0.0118], ["C", 0.3348, 0.5013, 0.0137], ["C", 0.4989, 0.8329, 0.0137], ["C", 0.5001, 0.3301, 0.0117], ["C", 0.6654, 0.6664, 0.0137], ["C", 0.8334, 0.9983, 0.0134], ["C", 0.6695, 0.1662, 0.0131], ["C", 0.8322, 0.5013, 0.0122], ["C", 0.9972, 0.8325, 0.013], ["C", 0.003, 0.3356, 0.0142], ["Si", 0.1666, 0.6666, 0.0531], ["Si", 0.3329, 0.9995, 0.0523], ["Si", 0.1667, 0.1666, 0.0523], ["Si", 0.3335, 0.5002, 0.0533], ["Si", 0.4997, 0.8333, 0.0534], ["Si", 0.5, 0.3323, 0.0523], ["Si", 0.6669, 0.6667, 0.0532], ["Si", 0.8336, 0.9995, 0.0531], ["Si", 0.6672, 0.1668, 0.0529], ["Si", 0.833, 0.5005, 0.0526], ["Si", 0.9994, 0.8332, 0.0527], ["Si", 0.0009, 0.334, 0.0534], ["C", 0.1667, 0.5, 0.0663], ["C", 0.3333, 0.8333, 0.0663], ["C", 0.1667, 1.0, 0.0663], ["C", 0.3333, 0.3333, 0.0663], ["C", 0.5, 0.6667, 0.0663], ["C", 0.5, 0.1667, 0.0663], ["C", 0.6667, 0.5, 0.0663], ["C", 0.8333, 0.8333, 0.0663], ["C", 0.6667, 1.0, 0.0663], ["C", 0.8333, 0.3333, 0.0663], ["C", 0.0, 0.6667, 0.0663], ["C", 0.0, 0.1667, 0.0663], ["Si", 0.1667, 0.5, 0.1063], ["Si", 0.3333, 0.8333, 0.1063], ["Si", 0.1667, 1.0, 0.1063], ["Si", 0.3333, 0.3333, 0.1063], ["Si", 0.5, 0.6667, 0.1063], ["Si", 0.5, 0.1667, 0.1063], ["Si", 0.6667, 0.5, 0.1063], ["Si", 0.8333, 0.8333, 0.1063], ["Si", 0.6667, 1.0, 0.1063], ["Si", 0.8333, 0.3333, 0.1063], ["Si", 0.0, 0.6667, 0.1063], ["Si", 0.0, 0.1667, 0.1063], ["C", 0.1667, 0.6667, 0.1196], ["C", 0.3333, 0.0, 0.1196], ["C", 0.1667, 0.1667, 0.1196], ["C", 0.3333, 0.5, 0.1196], ["C", 0.5, 0.8333, 0.1196], ["C", 0.5, 0.3333, 0.1196], ["C", 0.6667, 0.6667, 0.1196], ["C", 0.8333, 0.0, 0.1196], ["C", 0.6667, 0.1667, 0.1196], ["C", 0.8333, 0.5, 0.1196], ["C", 0.0, 0.8333, 0.1196], ["C", 0.0, 0.3333, 0.1196], ["Si", 0.1667, 0.6667, 0.1594], ["Si", 0.3333, 0.0, 0.1594], ["Si", 0.1667, 0.1667, 0.1594], ["Si", 0.3333, 0.5, 0.1594], ["Si", 0.5, 0.8333, 0.1594], ["Si", 0.5, 0.3333, 0.1594], ["Si", 0.6667, 0.6667, 0.1594], ["Si", 0.8333, 0.0, 0.1594], ["Si", 0.6667, 0.1667, 0.1594], ["Si", 0.8333, 0.5, 0.1594], ["Si", 0.0, 0.8333, 0.1594], ["Si", 0.0, 0.3333, 0.1594], ["C", 1.0, 0.5, 0.1726], ["C", 0.1667, 0.8333, 0.1726], ["C", 0.0, 0.0, 0.1726], ["C", 0.1667, 0.3333, 0.1726], ["C", 0.3333, 0.6667, 0.1726], ["C", 0.3333, 0.1667, 0.1726], ["C", 0.5, 0.5, 0.1726], ["C", 0.6667, 0.8333, 0.1726], ["C", 0.5, 1.0, 0.1726], ["C", 0.6667, 0.3333, 0.1726], ["C", 0.8333, 0.6667, 0.1726], ["C", 0.8333, 0.1667, 0.1726], ["Si", 1.0, 0.5, 0.2126], ["Si", 0.1667, 0.8333, 0.2126], ["Si", 0.0, 0.0, 0.2126], ["Si", 0.1667, 0.3333, 0.2126], ["Si", 0.3333, 0.6667, 0.2126], ["Si", 0.3333, 0.1667, 0.2126], ["Si", 0.5, 0.5, 0.2126], ["Si", 0.6667, 0.8333, 0.2126], ["Si", 0.5, 1.0, 0.2126], ["Si", 0.6667, 0.3333, 0.2126], ["Si", 0.8333, 0.6667, 0.2126], ["Si", 0.8333, 0.1667, 0.2126], ["C", 0.1667, 0.6667, 0.2259], ["C", 0.3333, 0.0, 0.2259], ["C", 0.1667, 0.1667, 0.2259], ["C", 0.3333, 0.5, 0.2259], ["C", 0.5, 0.8333, 0.2259], ["C", 0.5, 0.3333, 0.2259], ["C", 0.6667, 0.6667, 0.2259], ["C", 0.8333, 0.0, 0.2259], ["C", 0.6667, 0.1667, 0.2259], ["C", 0.8333, 0.5, 0.2259], ["C", 0.0, 0.8333, 0.2259], ["C", 0.0, 0.3333, 0.2259], ["H", 0.1667, 0.6667, 0.2485], ["H", 0.3333, 0.0, 0.2485], ["H", 0.1667, 0.1667, 0.2485], ["H", 0.3333, 0.5, 0.2485], ["H", 0.5, 0.8333, 0.2485], ["H", 0.5, 0.3333, 0.2485], ["H", 0.6667, 0.6667, 0.2485], ["H", 0.8333, 0.0, 0.2485], ["H", 0.6667, 0.1667, 0.2485], ["H", 0.8333, 0.5, 0.2485], ["H", 0.0, 0.8333, 0.2485], ["H", 0.0, 0.3333, 0.2485], ["O", 0.6324, 0.7317, 0.9091], ["In", 0.9685, 0.3903, 0.8652], ["O", 0.6497, 0.4515, 0.788], ["O", 0.1388, 0.8086, 0.9655], ["Sr", 0.6104, 0.9398, 0.6475], ["O", 0.7658, 0.3631, 0.724], ["O", 0.6784, 0.3223, 0.9639], ["O", 0.4797, 0.6276, 0.668], ["O", 0.6629, 0.491, 0.6684], ["O", 0.9328, 0.8235, 0.9026], ["O", 0.0939, 0.4075, 0.733], ["In", 0.7297, 0.0577, 0.7643], ["O", 0.2122, 0.698, 0.9136], ["O", 0.246, 0.099, 0.7767], ["Sr", 0.3175, 0.9459, 0.9346], ["In", 0.2351, 0.7516, 0.7675], ["O", 0.0786, 0.8999, 0.8354], ["O", 0.4073, 0.187, 0.7049], ["O", 0.5062, 0.4964, 0.6128], ["In", 0.8387, 0.3553, 0.6373], ["O", 0.9384, 0.1164, 0.7811], ["O", 0.3258, 0.1524, 0.9631], ["O", 0.7379, 0.8867, 0.7404], ["In", 0.6993, 0.1493, 0.9431], ["O", 0.99, 0.472, 0.6712], ["O", 0.3106, 0.1697, 0.6126], ["In", 0.3342, 0.4798, 0.6359], ["In", 0.8413, 0.0953, 0.8241], ["Sr", 0.504, 0.3329, 0.9357], ["O", 0.1774, 0.356, 0.9654], ["Sr", 0.3194, 0.6138, 0.7164], ["O", 0.5522, 0.134, 0.912], ["In", 0.8341, 0.4886, 0.7622], ["In", 0.8225, 0.8501, 0.9394], ["O", 0.3546, 0.6472, 0.7713], ["In", 0.6658, 0.9237, 0.8864], ["O", 0.7238, 0.1981, 0.6711], ["O", 0.8571, 0.5273, 0.8453], ["Sr", 0.8861, 0.6156, 0.6965], ["In", 0.5553, 0.1894, 0.8719], ["O", 0.3319, 0.67, 0.9658], ["Sr", 0.6028, 0.6414, 0.7623], ["O", 0.4206, 0.9493, 0.6811], ["In", 0.1562, 0.5095, 0.9398], ["Sr", 0.0814, 0.3846, 0.786], ["O", 0.0713, 0.9745, 0.7202], ["In", 0.3419, 0.3759, 0.8753], ["O", 0.4357, 0.4566, 0.7312], ["O", 0.8368, 0.6704, 0.6139], ["O", 0.9965, 0.4975, 0.966], ["In", 0.6661, 0.6542, 0.6403], ["O", 0.4732, 0.8718, 0.8689], ["O", 0.9955, 0.0038, 0.612], ["O", 0.8352, 0.173, 0.6152], ["Sr", 0.9641, 0.6381, 0.9316], ["In", 0.8646, 0.9255, 0.7052], ["In", 0.2814, 0.042, 0.8153], ["O", 0.7961, 0.0386, 0.9179], ["O", 0.4808, 0.1893, 0.8315], ["In", 0.06, 0.6901, 0.8283], ["O", 0.4958, 0.0034, 0.6138], ["O", 0.8649, 0.1776, 0.9672], ["O", 0.0897, 0.8163, 0.671], ["Sr", 0.4683, 0.1729, 0.6432], ["O", 0.273, 0.8453, 0.8074], ["O", 0.8357, 0.6695, 0.745], ["In", 0.2382, 0.9435, 0.7018], ["O", 0.807, 0.295, 0.7857], ["Sr", 0.1791, 0.2358, 0.7215], ["O", 0.9422, 0.1417, 0.6964], ["In", 0.7082, 0.3461, 0.8186], ["O", 0.6558, 0.8292, 0.9662], ["O", 0.3428, 0.659, 0.6137], ["O", 0.1921, 0.1664, 0.8864], ["Sr", 0.7012, 0.632, 0.868], ["In", 0.5793, 0.1344, 0.7044], ["Sr", 0.1914, 0.689, 0.6453], ["O", 0.8303, 0.8355, 0.6656], ["O", 0.8148, 0.9321, 0.8551], ["In", 0.0193, 0.978, 0.8709], ["O", 0.157, 0.5904, 0.8496], ["In", 0.3167, 0.6579, 0.8818], ["O", 0.5013, 0.5016, 0.9661], ["Sr", 0.024, 0.1711, 0.6461], ["O", 0.8178, 0.6746, 0.9639], ["O", 0.4325, 0.5725, 0.8546], ["Sr", 0.4813, 0.2479, 0.7569], ["Sr", 0.4392, 0.7591, 0.8204], ["O", 0.3218, 0.4967, 0.9113], ["O", 0.6571, 0.947, 0.8028], ["O", 0.1648, 0.8359, 0.6123], ["In", 0.4878, 0.6545, 0.9429], ["O", 0.1607, 0.3409, 0.6121], ["O", 0.5129, 0.999, 0.9654], ["Sr", 0.9874, 0.919, 0.7684], ["O", 0.9874, 0.3844, 0.908], ["O", 0.2661, 0.3352, 0.6721], ["In", 0.4769, 0.4298, 0.6899], ["O", 0.03, 0.6043, 0.7863], ["Sr", 0.0532, 0.1858, 0.931], ["In", 0.0057, 0.8501, 0.6348], ["O", 0.6681, 0.8184, 0.6135], ["O", 0.2007, 0.7632, 0.7263], ["O", 0.6671, 0.3347, 0.6134], ["O", 0.7482, 0.2231, 0.8516], ["O", 0.0283, 0.2763, 0.8373], ["O", 0.5587, 0.0641, 0.7455], ["In", 0.9215, 0.3229, 0.704], ["O", 0.9943, 0.9969, 0.9643], ["O", 0.5394, 0.3785, 0.8824], ["O", 0.0057, 0.5104, 0.6129]]}, "definitions": "The barrier for holes is the channel's valence edge less the insulator's, and that for electrons is the insulator's conduction edge less the channel's. By our own rule, the glass's valence edge passes over one filled level for every 20 anions, which in oxides usually puts it 0.2 to 0.7 eV under the highest, and with nitrogen can put it further. Its conduction edge passes over up to as many empty levels that are spread over fewer than ten atoms.", "notes_on_the_results": {"why_null": "Most of this design's stacks have no gap, so charge can cross their interfaces and pin the line-up. The mean barriers are left null, as are those of each stack with no gap."}, "run_times": ["r²SCAN and HSE06 on the channel's crystal (8 atoms): 8 s on 16 vCPUs (Intel Xeon).", "melt, quench and vibrations of the glass with PET-MAD, 6 runs (115 atoms): 1,625 to 1,977 s each on 4 vCPUs (AMD EPYC).", "r²SCAN relaxation of the glass in the DFT code, 6 runs (115 atoms): 126 to 589 s each on 16 vCPUs (AMD EPYC, Intel Xeon).", "levels of the glass in the DFT code, once with HSE06 and twice with dielectric-dependent PBE0, 6 runs (115 atoms): 417 to 945 s each on 16 vCPUs (AMD EPYC, Intel Xeon).", "melt and quench of the insulator on the channel with PET-MAD, 10 runs (279 atoms): 686 to 2,121 s each on 16 vCPUs (AMD EPYC, Intel Xeon).", "r²SCAN relaxation of the stack in the DFT code, 10 runs (375 atoms): 312 to 957 s each on 16 vCPUs (AMD EPYC, Intel Xeon)."]}